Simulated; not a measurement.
{"formula": "C18H10FeN4", "space_group": "P-1", "property": "band gap", "method": {"name": "HSE06, without phonons or spin–orbit coupling, but for the values that name the coupling", "program": "dft", "known_error": ""}, "notes": ["If this gap lies between the filled and the empty d levels of Fe, HSE06 may overstate it, since in pyrite it sets such levels over 1 eV farther apart than GW does (Zhang and Jiang, 2021, Front. Chem. 9, 747972).", "Coordinates of k are in the reciprocal axes of the conventional cell."], "values": {"band_gap_eV": 2.01, "gap_type": "direct", "valence_top_at": "zone-boundary point k = (0, 0, 0.5)", "conduction_bottom_at": "zone-boundary point k = (0, 0, 0.5)", "least_direct_gap_eV": 2.01, "band_gap_with_spin_orbit_eV": 1.99}, "structure": {"cell": {"a": 8.411, "b": 9.53, "c": 9.693, "alpha": 71.72, "beta": 91.19, "gamma": 74.31}, "sites": [["Fe", "2i", 0.2258, 0.386, 0.3351], ["C", "2i", 0.0126, 0.5002, 0.1978], ["C", "2i", 0.0749, 0.7967, 0.8236], ["C", "2i", 0.077, 0.2337, 0.1571], ["C", "2i", 0.1062, 0.9287, 0.842], ["C", "2i", 0.1109, 0.3742, 0.1546], ["C", "2i", 0.1097, 0.6025, 0.1922], ["C", "2i", 0.1673, 0.3175, 0.5455], ["C", "2i", 0.2177, 0.6924, 0.7992], ["C", "2i", 0.2147, 0.1214, 0.1254], ["C", "2i", 0.2128, 0.8974, 0.3354], ["C", "2i", 0.2562, 0.1868, 0.509], ["C", "2i", 0.2689, 0.4185, 0.5286], ["C", "2i", 0.2678, 0.5415, 0.1504], ["C", "2i", 0.2717, 0.4005, 0.1292], ["C", "2i", 0.2762, 0.9696, 0.2053], ["C", "2i", 0.4116, 0.875, 0.1589], ["C", "2i", 0.4128, 0.2068, 0.4679], ["C", "2i", 0.4207, 0.3501, 0.4808], ["N", "2i", 0.1384, 0.0337, 0.8586], ["N", "2i", 0.1594, 0.8398, 0.4402], ["N", "2i", 0.3381, 0.6105, 0.78], ["N", "2i", 0.4803, 0.1996, 0.8823], ["H", "2i", 0.043, 0.3378, 0.5764], ["H", "2i", 0.0684, 0.7084, 0.2173], ["H", "2i", 0.1126, 0.483, 0.7736], ["H", "2i", 0.2085, 0.0927, 0.5074], ["H", "2i", 0.2353, 0.5292, 0.5453], ["H", "2i", 0.2775, 0.1649, 0.0314], ["H", "2i", 0.3716, 0.5887, 0.1424], ["H", "2i", 0.376, 0.3278, 0.097], ["H", "2i", 0.507, 0.1309, 0.4289], ["H", "2i", 0.4792, 0.5999, 0.5495]], "relaxed_in": "r²SCAN+rVV10", "starting_structure": "a measured one from the Crystallography Open Database"}, "ground_state": {"method": "r²SCAN+rVV10", "program": "dft", "energy_above_hull_meV_per_atom": 375, "band_gap_eV": 0.93, "magnetic_order": "none"}, "notes_on_the_results": {"notes": ["The valence bands are as high at Γ, to within 0.01 eV.", "The gap with spin–orbit coupling is HSE06's, less the 0.02 eV that the coupling takes from the gap in r²SCAN on this structure.", "The remaining notes are on the crystal's structure and ground state.", "Its volume ends 8% smaller than in the measured structure from which it began. The calculation leaves out thermal and zero-point expansion."]}, "run_times": {"this_property": ["HSE06 single point with band energies (66 atoms, 18 k-points, bands at 6 k-points): 60 s on 32 vCPUs (Intel Xeon).", "r²SCAN single point, 2 runs (66 atoms): 13 s (18 k-points) and 25 s (60 k-points) on 16 vCPUs.", "r²SCAN single point with band energies, 2 runs (66 atoms, 36 k-points): 22 s (bands at 53 k-points) and 1.9 min (bands at 126 k-points) on 16 vCPUs.", "r²SCAN+SOC single point with band energies (66 atoms, 36 k-points, with a search for the band edges over many further k-points): 48 s on 16 vCPUs (AMD EPYC).", "Together these used 90 vCPU-minutes.", "Of these, the runs added for a study of the band edges with spin–orbit coupling (methods run: r²SCAN, r²SCAN+SOC) used 58 vCPU-minutes.", "A calculation may also rest on runs that weren't added for it."]}}